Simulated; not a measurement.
{"formula": "ZnSn2O5", "space_group": "Cmcm", "property": "point defect", "of": {"defect": "Er on Zn's site"}, "method": {"name": "HSE06 supercell at one k-point, with the atoms held where r²SCAN left them after a search in PBEsol, and corrected for its size, with the 4f electrons of Er held in the core, as many as Er³⁺ has", "program": "VASP 6.6.1, with our DFT code for the band gap and the permittivities, and pydefect 0.10.1 for the correction", "known_error": "This sort of defect wasn't checked systematically, but donors' levels deeper than 0.1 eV were 0.3 eV from measured ones on average, and anion vacancies' 0.5 eV; any level at which the 4f shell of Er gains or loses an electron is missing, and so is any charge that needs one."}, "notes": ["Charges from +1 to −1 were calculated, in a supercell of 80 atoms whose images lie 10.3 Å apart. There, at one mean-value k-point, away from Γ, VASP relaxed ten defect structures with PBEsol, and then, with r²SCAN, the best at each charge that the defect held. A relaxation stops, often at its first step in the second functional, once it is predicted to gain under 4 meV more in the first or 8 meV in the second, and that gain is counted. One that runs out of steps may have up to 50 meV left. The size correction (after Kumagai and Oba) uses a static permittivity of 9.2 to 15.7 by axis.", "Only the nearest neighbours are listed, so longer bonds may be left out.", "The remaining notes are on the crystal's structure and ground state.", "The gap of an oxide of Zn, Cd, In or tetravalent Sn in r²SCAN is often half the real one."], "caution": "Some of these results are doubtful; see the notes after them.", "values": {"host_band_gap_eV": 2.74, "stable_charges": [1, 0], "transition_levels": [{"charges": "+1/0", "above_valence_band_eV": 2.72, "below_conduction_band_eV": 0.02, "kind": "shallow donor"}]}, "structure": {"cell": {"a": 3.937, "b": 10.326, "c": 10.28}, "sites": [["Zn", "4c", 0, 0.1823, 0.25], ["Sn", "8f", 0, 0.1368, 0.567], ["O", "4c", 0, 0.7752, 0.25], ["O", "8f", 0, 0.0513, 0.1135], ["O", "8f", 0, 0.3076, 0.06]], "relaxed_in": "r²SCAN", "starting_structure": "a calculated one from the Alexandria database"}, "ground_state": {"method": "r²SCAN", "program": "our DFT code", "energy_above_hull_meV_per_atom": 85, "magnetic_order": "none"}, "notes_on_the_results": {"notes": ["VASP then ran HSE06 on two of the defect's structures and on the perfect cell, with the atoms held. Those are the states that were stable in r²SCAN or might become so, and the hybrid hasn't tested any other charge. The valence-band top is the perfect cell's highest level, moved by r²SCAN's step from its k-point to the true top, and the gap of 2.7 eV is HSE06's by our DFT code. These values leave out spin–orbit coupling, which hardly changes the ground state's gap.", "As the Fermi level rises through the gap, the defect's charge goes from +1 to 0. (+1/0) is shallow: no deeper state of its electron was found, and a hydrogen-like model with a calculated band mass of 0.25 free-electron masses binds it by roughly 0.022 eV. No negative state was found to be stable in the gap.", "Counting from the valence-band top, the study from r²SCAN's energies, in the same gap, has (+1/0) shallow, about 0.022 eV from the conduction-band bottom by a hydrogen-like model.", "At a charge of +1, it has 6 O at 2.08 to 2.32 Å, where Zn had 6 O at 1.95 to 2.34 Å.", "In HSE06 some of the charge is in a band at a charge of 0, so that state is left out.", "The 4f electrons of Er are held in the core, so any band edge, level or trapping that they would bring is left out. At a charge of −1 the extra electrons spread widely from each of the search's usual starting structures that settled in PBEsol, whose conduction band lies too low. So four distorted starting structures were relaxed again at a k-point where that band lies 1.15 eV higher. None gave a settled structure with those electrons localised in the gap. A DX centre isn't ruled out.", "These further numbers aren't settled. A state at a charge of 0 isn't counted, since some of the charge is in a band. If it is counted, then by HSE06's own states, at +1 and 0, (+1/0) lies 0.56 eV inside the conduction band. The energy of so spread an electron depends on the cell. At its one k-point, the perfect crystal's lowest empty level lies 0.79 eV above the conduction-band bottom, and the electron gains up to 0.13 eV by exchange with itself.", "A shallow level's depth isn't the hybrid's own, since the model takes its mass and permittivity from the study in r²SCAN. HSE06 often makes so wide a gap too narrow, by a few tenths of an eV or, in the widest, by over 2 eV, so levels may lie further from one edge or both than is given, and one just inside the true gap may be missed."]}, "run_times": {"this_property": ["Our DFT code, r²SCAN single point (16 atoms, 48 k-points): 11 s on 4 vCPUs (Intel Xeon Platinum 8259CL).", "Our DFT code, HSE06 single point with band energies (16 atoms, 81 k-points, bands at 3 k-points): 83 s on 16 vCPUs (Intel Xeon).", "Our DFT code, r²SCAN single point with band energies (16 atoms, 96 k-points, bands at 4 k-points): 12 s on 4 vCPUs (Intel Xeon 6975P-C).", "Our DFT code, r²SCAN DFPT Γ-point phonons, permittivity and Born charges with their ground state (16 atoms, 80 k-points, further k-points of its own for the field's response): 6.0 min on 4 vCPUs (Intel Xeon Platinum 8488C).", "pydefect, finite-size charge corrections, 10 runs: 2 to 4 s each on 4 vCPUs (AMD EPYC), summing to 30 s.", "Its runs, timed or not, include those on the perfect crystal, and the semilocal search for the defect's structures."]}}